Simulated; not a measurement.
{"step": "CHC(C)NH2* → CHC(C)NH* + H*", "face": "CoSi₂(110)", "about": "Part of a network of reactions for the thermal atomic layer deposition of CoSi2 on itself. The slab was cut from the crystal at rev-vdW-DF2's lattice (a = 5.349 Å), and is 7.6 Å thick, with its lowest 60% of atoms held and Co and Si outermost. In rev-vdW-DF2 its surface energy is 16% above that of the lowest face that was tried, (111), at chemical potentials midway between those of the film's equilibria with its two neighbouring solids. In rev-vdW-DF2's tests of this slab with Cl, CO and an adatom, a finer k-mesh than the energies' moved an energy of adsorption by up to 0.03 eV (1.8%), a wider cell (where the site was the same) by 0.02 eV (1.3%), and more held layers by 0.03 eV (1.8%), where the percentages are of those energies' mean size.", "method": "Plane-wave PAW DFT in our DFT code. rev-vdW-DF2 made the structures and vibrations, from starts that learned potentials proposed, and r²SCAN+rVV10, optB88-vdW and RPBE are single points on those structures. optB88-vdW is close kin to rev-vdW-DF2, so their agreement shows little, and RPBE has no dispersion, so it binds large fragments too weakly. A star marks what is adsorbed. Each fragment is alone in its cell on a clean face, where a film that grows is crowded and rough. Energies are electronic, with no zero-point energy unless they say so. The slab is Co30Si60, with its lowest 54 atoms held, in a cell of 1.21 nm² by 22.5 Å, with a dipole correction. Its k-mesh is 2×2 shifted for structures and 3×3 shifted for energies, which are extrapolated from a Gaussian smearing of 0.2 eV. Each energy had a search for lower electronic states. rev-vdW-DF2's also tested for a magnet, and the other methods have spin only where it found one. Wavenumbers are with the slab held still, so by the reduced mass the stretch of a bond to one of its atoms is too low, by up to about half where that atom is much the lighter. Reactants and products are each at their lowest found, and apart, from runs that aren't among those timed here. Atoms count as bonded within 1.22 times the sum of their covalent radii plus 0.1 Å, and hollows of different stacking aren't told apart.", "search": "The learned potential PET-MAD began 18 scans and 40 guesses with the bonds half made, and refined the lowest, which it also tried at 24 other places. Another learned potential climbed from 32 copies of the lowest tops. DFT tried 3 of the lowest paths, and a lower one may exist. Moves between sites and conformers are taken to be faster than the step. One calculator jumped between all these structures, which is the likely cause of any warning on its trajectory's energy.", "known_errors": ["Against 15 barriers of small molecules on Ru, Rh, Ir and NiAl, derived from measurements (three are those of functionals that match molecular beams, one of them RPBE), the mean absolute error was 0.41 eV (46% of the mean size) in rev-vdW-DF2, 0.50 (55%) in r²SCAN+rVV10, 0.35 (39%) in optB88-vdW and 0.16 (18%) in RPBE. On average rev-vdW-DF2 put the 7 from the gas 0.56 eV (77%) too low, the 5 splittings on the surface 0.29 eV (31%) too low and the 3 recombinations 0.28 eV (22%) too high. In rev-vdW-DF2, 29 differences between them of over 0.2 eV (0.87 on average) were 58% off, and 86% had the right sign. So rev-vdW-DF2 missed our pass mark (0.2 eV and 25%, with differences under 50% off and 85% right in sign). RPBE met it. Trends between faces are barely tested. No measured case had a halogen, a precursor or a large ligand, or was on Mo or a silicide.", "A random 162 steps were searched again on PET-MAD alone, about three times as hard and from another seed. In rev-vdW-DF2 its top was over 0.1 eV lower (about 14% of a typical barrier) in 24, and that much higher in 11. Only 10 of the lower ones were converged saddles that lead to the products, and those were at most 0.5 eV lower.", "As a test of the program alone, VASP made r²SCAN+rVV10 single points on the same structures for 1099 steps of smaller fragments without spin. Its barriers differed from our DFT code's by a mean 0.004 eV (0.6% of their mean size), and by at most 0.03."], "outcome": "The top is a saddle that was converged on DFT's forces, with a negative curvature along its mode. DFT relaxations from its two sides gave the structures before and after it. Those could stop at 0.05 eV/Å, so either may be a shelf and no true minimum.", "top_above_the_reactants_eV": {"rev-vdW-DF2": 0.79, "r²SCAN+rVV10": 0.67, "optB88-vdW": 0.88, "RPBE": 1.12, "range": "0.45 eV, 52% of their mean size (0.21 eV without RPBE)"}, "reaction_energy_eV": {"rev-vdW-DF2": -0.39, "r²SCAN+rVV10": -0.58, "optB88-vdW": -0.38, "RPBE": -0.12, "range": "0.46 eV, 125% of their mean size (0.20 eV without RPBE)", "signs": "agree"}, "rates": {"about": "By transition-state theory, at kT/h over the highest in free energy of the top and the two sides, with no tunnelling, diffusion or count of equivalent paths. Where two fragments meet, a constant is per site, and is to be multiplied by both coverages. The adsorbate's atoms vibrate harmonically on a rigid slab, with imaginary modes and those under 50 cm⁻¹ raised to that, which understates the entropy of what is loosely bound.", "°C": [200, 300, 400], "forward": {"rev-vdW-DF2_zero_point_change_to_the_top_eV": -0.16, "rev-vdW-DF2_prefactor_over_the_top_at_300_°C_per_s": "1.3e+12", "log10_rate_constant_per_s": {"rev-vdW-DF2": [5.4, 6.6, 7.4], "r²SCAN+rVV10": [6.6, 7.6, 8.3], "optB88-vdW": [4.4, 5.7, 6.7], "RPBE": [1.9, 3.6, 4.9], "range": [4.7, 4.0, 3.4], "range_without_RPBE": [2.2, 1.9, 1.6]}}, "backward": {"rev-vdW-DF2_zero_point_change_to_the_top_eV": -0.03, "rev-vdW-DF2_prefactor_over_the_top_at_300_°C_per_s": "1.0e+13", "log10_rate_constant_per_s": {"rev-vdW-DF2": [0.7, 2.9, 4.5], "r²SCAN+rVV10": [-0.1, 2.2, 3.9], "optB88-vdW": [-0.2, 2.1, 3.8], "RPBE": [0.1, 2.4, 4.0], "range": [0.9, 0.8, 0.7], "range_without_RPBE": [0.9, 0.8, 0.7]}}}, "in_rev-vdW-DF2": {"apart": {"CHC(C)NH2*": "C to 1 Co and 1 Si; C to 2 Si", "CHC(C)NH*": "C to 2 Si; C to 1 Co and 1 Si; N to 1 Co and 1 Si", "H*": "H to 1 Co and 1 Si"}, "along_the_path": {"before": {"eV_against_the_top_on_the_structures_mesh": -0.75, "parting_N5–H7_Å": 1.03, "bonded": "C to 2 Si; C to 1 Co and 1 Si; N to 1 Si"}, "top": {"eV_against_the_top_on_the_structures_mesh": 0.0, "parting_N5–H7_Å": 1.4, "bonded": "C to 2 Si; C to 1 Co and 1 Si; N to 1 Co and 1 Si; H to 1 Co"}, "after": {"eV_against_the_top_on_the_structures_mesh": -1.18, "parting_N5–H7_Å": 2.96, "bonded": "C to 2 Si; C to 1 Co and 1 Si; N to 1 Co and 1 Si; H to 1 Co and 1 Si"}}, "at_the_top": {"bonds_to_the_slab_Å": {"C1–Si(s)": [1.86, 1.88], "C3–Si(s)": [1.85], "C3–Co(s)": [2.07], "N5–Si(s)": [1.92], "N5–Co(s)": [2.14], "H7–Co(s)": [1.57]}, "own_bonds_Å": {"C1–C2": 1.36, "C2–C3": 1.48, "C3–H4": 1.1, "C2–N5": 1.49, "N5–H6": 1.03}, "bader_charge_e": -2.62, "bader_charges_e": {"C1": -1.31, "C2": 0.2, "C3": -0.89, "H4": 0.05, "N5": -1.2, "H6": 0.4, "H7": 0.11}, "work_function_eV": {"clean": 5.09, "with_it": 4.63}, "d_band_centre_of_the_bonded_atoms_when_clean_eV": -1.17, "largest_move_of_a_slab_atom_Å": 0.2, "wavenumbers_cm-1": "1111i 269 303 375 401 460 494 564 572 621 661 781 809 955 1045 1088 1171 1466 1745 2974 3306", "structure_Å": "C1 0.00 0.00 0.96; C2 0.35 -1.26 1.34; C3 -0.59 -2.40 1.35; H4 -0.97 -2.76 2.32; N5 1.81 -1.58 1.37; H6 2.13 -1.98 2.26; H7 2.44 -0.33 1.50; Si(s) -1.60 0.03 -0.01; Si(s) 1.16 1.02 -0.07; Co(s) -2.21 -2.20 0.08; Si(s) -0.28 -3.67 0.03; Co(s) 3.00 -0.40 0.03; Si(s) 2.39 -2.67 -0.10"}}, "run_times": ["a search for a fragment's poses with the learned potential PET-MAD (97 atoms): 591 s on 16 vCPUs (AMD EPYC).", "a search for a step's saddles with the learned potential PET-MAD (97 atoms): 847 s on 16 vCPUs (Intel Xeon).", "rev-vdW-DF2 search for a saddle and its ends in our DFT code, with the learned potential PET-MAD choosing the steps, 2 runs (97 atoms): 298 to 579 s each on 16 vCPUs (AMD EPYC).", "rev-vdW-DF2 relaxation of a slab in our DFT code (90 atoms): 25 s on 16 vCPUs (AMD EPYC).", "rev-vdW-DF2 single point on a slab in our DFT code, with a search for lower electronic states, 3 runs (90 to 97 atoms): 28 to 501 s each on 16 vCPUs (AMD EPYC, Intel Xeon).", "r²SCAN+rVV10 single point on a slab in our DFT code, with a search for lower electronic states, 2 runs (90 to 97 atoms): 234 to 346 s each on 16 vCPUs (Intel Xeon).", "optB88-vdW single point on a slab in our DFT code, with a search for lower electronic states, 2 runs (90 to 97 atoms): 46 to 63 s each on 16 vCPUs (AMD EPYC, Intel Xeon).", "RPBE single point on a slab in our DFT code, with a search for lower electronic states, 2 runs (90 to 97 atoms): 41 to 50 s each on 16 vCPUs (AMD EPYC, Intel Xeon).", "searches for saddles and their ends with a learned potential, and not DFT (97 atoms): 19 s on one shared H100.", "rev-vdW-DF2 force constants of an adsorbate by finite differences in our DFT code, 2 runs (97 atoms): 423 to 507 s each on 16 vCPUs (AMD EPYC, Intel Xeon)."]}